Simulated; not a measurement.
{"formula": "CdZn3O4", "space_group": "P3m1", "property": "band gap under pressure", "method": {"name": "r²SCAN, from cells of slightly less and more volume with the shape and atoms relaxed, at 0 K", "program": "dft", "known_error": "In our tests of r²SCAN on nine mostly stiff crystals without moments, the gap's dE/d ln V was on average 1.0 eV from the measured one and its dE/dP 7 meV per GPa, though a soft crystal's error per GPa can be many times that."}, "notes": ["The remaining notes are on the crystal's structure and ground state.", "The gap of an oxide of Zn, Cd, In or tetravalent Sn in r²SCAN is often half the real one."], "caution": "Some of these results are doubtful; see the notes after them.", "values": {"gap_slope_with_pressure_meV_per_GPa": -2.5, "gap_slope_with_log_volume_eV": 0.33, "least_direct_gap_slope_with_log_volume_eV": 0.33, "hydrostatic_bulk_modulus_GPa": 133}, "structure": {"cell": {"a": 3.299, "c": 10.877}, "sites": [["Cd", "1a", 0, 0, 0], ["Zn", "1a", 0, 0, 0.4951], ["Zn", "1b", "1/3", "2/3", 0.2587], ["Zn", "1b", "1/3", "2/3", 0.7311], ["O", "1a", 0, 0, 0.2029], ["O", "1a", 0, 0, 0.6755], ["O", "1b", "1/3", "2/3", 0.4393], ["O", "1b", "1/3", "2/3", 0.9098]], "relaxed_in": "r²SCAN", "starting_structure": "a calculated one from the Materials Project"}, "ground_state": {"method": "r²SCAN", "program": "dft", "energy_above_hull_meV_per_atom": 56, "band_gap_eV": 0.59, "magnetic_order": "none"}, "notes_on_the_results": {"notes": ["With 2% less and more volume (steps of 0.02 in ln V), and the shape and atoms relaxed, the pressure changes by +2.78 and −2.55 GPa, which is a bulk modulus of 133 GPa. Each 1% of volume changes a by 0.38% and c by 0.23%.", "The r²SCAN gap changes by −7 meV when squeezed and by +6 meV when stretched, so dE/d ln V is 0.33 eV and dE/dP is −2.5 meV per GPa.", "The gap stays direct, so the least direct gap has nearly the same slope.", "A slope of under 1 eV in the volume is within the method's error, so even its sign is unsure.", "The remaining notes are on the crystal's structure and ground state.", "Another structure of this formula, one from Alexandria in space group Pmn2_1, lies 31 meV per atom below the crystal."]}, "run_times": {"this_property": ["r²SCAN relaxation in a fixed cell, 5 runs (8 atoms, 484 k-points): from 8 s (3 steps) to 10 s (5 steps) on 16 vCPUs (AMD EPYC), summing to 45 s.", "r²SCAN single point with band energies, 3 runs (8 atoms, 225 k-points, bands at 50 k-points): 12 to 13 s each on 4 vCPUs (AMD EPYC), summing to 37 s.", "Together these used 14 vCPU-minutes."]}}